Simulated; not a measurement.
{"formula": "TlSn2SbO8", "space_group": "Cmmm", "property": "refractive index and optical absorption", "method": {"name": "r²SCAN by independent particles, moved to HSE06's gap, without excitons, local fields, phonons or spin–orbit coupling", "program": "dft", "known_error": "In our tests on 54 crystals with direct gaps over 1.2 eV, it missed the refractive index measured below the gap by 3% on average, while Abbe numbers were about a quarter too high, and absorption near the edge was often only half the measured."}, "notes": ["The onsets share the error of HSE06's gap. In our tests on 31 oxides and halides of Zn, Cd, Ga, In, Ge, Sn or Sb, HSE06's gap was nearly always narrower than the measured one, by 0.55 eV on average.", "The remaining notes are on the crystal's structure and ground state.", "The gap of an oxide of Zn, Cd, In or tetravalent Sn in r²SCAN is often half the real one."], "caution": "Some of these results are doubtful; see the notes after them.", "structure": {"cell": {"a": 6.75, "b": 6.786, "c": 6.541}, "sites": [["Tl", "2a", 0, 0, 0], ["Sn", "4l", 0, 0.5, 0.253], ["Sb", "2d", 0, 0, 0.5], ["O", "4i", 0, 0.3179, 0], ["O", "4j", 0, 0.2997, 0.5], ["O", "8o", 0.197, 0, 0.2774]], "relaxed_in": "r²SCAN", "starting_structure": "a calculated one from the Alexandria database"}, "values": {"refractive_index_at_long_wavelengths": 2.04, "electronic_permittivity": 4.16, "refractive_index_at_589_nm": 2.11, "refractive_index_at_589_nm_by_polarisation": {"along a": 2.06, "along b": 2.14, "along c": 2.14}, "birefringence_at_long_wavelengths": 0.089, "birefringence_at_589_nm": 0.08, "abbe_number": null, "onset_of_direct_absorption_at_1_per_μm_eV": 2.84, "onset_above_band_gap_eV": 1.11, "onset_of_direct_absorption_at_10_per_μm_eV": 3.96, "direct_absorption_at_589_nm_per_μm": 0, "efficiency_of_an_ideal_solar_cell_0.5_μm_thick_by_direct_absorption_percent": 4.1}, "ground_state": {"method": "r²SCAN", "program": "dft", "energy_above_hull_meV_per_atom": 27, "magnetic_order": "none"}, "notes_on_the_results": {"notes": ["Every transition is moved up by 1.06 eV, which makes the least direct gap 2.06 eV, as in HSE06. The band gap in HSE06 is 1.73 eV, and without phonons nothing is absorbed between the two.", "The transition across r²SCAN's least direct gap, at Γ, is forbidden or nearly so: its Kane energy 2|p|²/m is under 0.01 eV. The first transition at that point whose mean Kane energy is 1 eV or more lies 0.76 eV higher.", "Direct absorption that is under 1 per μm, but can still matter in a thick piece, begins at the least direct gap of 2.06 eV.", "Some polarisation reaches 1 per μm at 2.81 eV, and at 3.32 eV all of them do, a spread of 0.51 eV. By axis, it is first reached at 2.81 eV along a, 2.83 eV along b and 3.32 eV along c.", "Up to 9 eV, the mean ε₂, smoothed by 0.1 eV, has peaks of 2.7 at 6.2 eV and 3.1 at 8.0 eV.", "The mean index rises by 0.0777 from 656 to 486 nm, for an Abbe number of 14.4, which doesn't count, since the crystal absorbs at or near those wavelengths.", "Sunlight (AM1.5G) offers 21.7 mA/cm² above the band gap of 1.73 eV, of which a film 500 nm thick on a mirror, with no reflection at its front, absorbs 3.2 by direct transitions. With only the radiative loss of a perfect absorber with that gap, a film's efficiency would be 4.1%. With so indirect a gap a real film also absorbs with a phonon's help, as silicon does, and could be far more efficient. That is as uncertain as the absorption near the edge.", "The shift exceeds the gap that it corrects, so the strength of the absorption near the edge is uncertain. If p, d or f levels of Tl and Sb form a band edge, spin–orbit coupling mixes them, which can brighten a weak or forbidden transition, though not one that parity forbids, and can shrink the spread between polarisations."]}, "run_times": {"this_property": ["HSE06 single point with band energies (12 atoms, 108 k-points, bands at 3 k-points): 19 s on 16 vCPUs (Intel Xeon).", "r²SCAN single point with independent-particle optics (12 atoms, 216 k-points, 86 bands, k·p interpolation between the k-points): 43 s on 4 vCPUs (AMD EPYC).", "r²SCAN single point with independent-particle optics (12 atoms, 216 k-points, 1 k-point for the optics, 16 empty bands): 13 s on 4 vCPUs (AMD EPYC).", "Together these used 8.8 vCPU-minutes."]}}